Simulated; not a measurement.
{"formula": "Ba3Pd4Sb4", "space_group": "Pmmm", "property": "optical response and colour of a metal", "method": {"name": "r²SCAN+rVV10", "program": "dft", "known_error": "In our tests on 21 metals, its reflectance near 633 nm missed the measured one by 4 percentage points in the median, but by 19 to 28 in copper, TiN and AuAl₂, and in an earlier test by 38 in VN."}, "notes": ["The spectrum is that of independent particles, without local fields or spin–orbit coupling. The free electrons' damping isn't calculated, but taken as 0.1 eV. The transitions between bands are smeared by 0.1 eV, and their lifetimes, which would smooth peaks and dips, are left out.", "A reflectance is a flat surface's at normal incidence, and the colour is that of its mirror reflection in daylight. They and ε are means over polarisations. The film is free-standing and has that mean ε, and the sunlight is AM1.5G. The sphere is far smaller than the wavelength, and a value for a range is a mean over photon energy.", "The lowest plasmon is taken as the first energy at which ε₁ rises through zero with an ε₂ under 2, or under 5 if that zero is sharp. The strongest peak of energy loss can lie far higher. Over 8 eV ε₁ often grazes zero, so the plasmon can be many eV wide, and another zero could have counted. Its energy hasn't been tested against measurement."], "caution": "The crystal's structure or ground state is in some doubt; see the notes after the results.", "values": {"unscreened_plasma_energy_of_free_electrons_eV": 3.16, "least_unscreened_plasma_energy_over_polarisations_eV": 2.86, "polarisation_of_plasmon_and_onset": "along b", "lowest_plasmon_eV": 11.69, "interband_onset_eV": null, "reflectance_percent": {"450 nm": 38, "550 nm": 38, "633 nm": 37, "650 nm": 38}, "permittivity_at_633_nm": {"ε1": 3.6, "ε2": 8.9}, "interband_ε2": {"0.5 eV": 19, "0.75 eV": 16, "1 eV": 13, "1.25 eV": 9.0, "1.5 eV": 11, "2 eV": 8.8, "3 eV": 9.2, "5 eV": 6.7}, "colour_CIELAB": {"L*": 68, "a*": -1, "b*": 1, "C*": 1}, "sunlight_absorbed_by_an_opaque_piece_percent": 58, "daylight_through_a_10_nm_film_percent": 43, "width_of_hyperbolic_range_eV": 0.0, "absorption_of_a_small_sphere_in_water_um2_per_um3": {"400 to 700 nm": 17, "700 to 1350 nm": 8.5}, "mean_interband_ε2_from_800_to_2500_nm": 13}, "structure": {"cell": {"a": 4.688, "b": 4.688, "c": 13.531}, "sites": [["Ba", "1a", 0, 0, 0], ["Ba", "2r", 0, 0.5, 0.3027], ["Pd", "1c", 0, 0, 0.5], ["Pd", "1h", 0.5, 0.5, 0.5], ["Pd", "2s", 0.5, 0, 0.1934], ["Sb", "2s", 0.5, 0, 0.3898], ["Sb", "2t", 0.5, 0.5, 0.1079]], "relaxed_in": "r²SCAN+rVV10", "starting_structure": "a calculated one from the Open Quantum Materials Database"}, "ground_state": {"method": "r²SCAN+rVV10", "program": "dft", "energy_above_hull_meV_per_atom": 17, "magnetic_order": "none"}, "notes_on_the_results": {"notes": ["The free electrons' plasma energy is 3.16 eV (2.9 along a, 3.5 along b and 3.1 along c). The plasmon is given for light polarised along b, where the crystal conducts best. That polarisation's ε₁ first rises through zero at 1.03 eV, but with an ε₂ of 8.6 that is too damped to count as a plasmon. The lowest zero that is sharp, or has little loss, is the plasmon at 11.69 eV.", "For light polarised along b, the ε₂ of the transitions between bands is already over 1 at 0.3 eV, the lowest energy that is looked at, so no onset is given. A clear window, in which it stays under 1 just above the plasmon, is looked for only where the plasmon lies under 5 eV.", "At 633 nm, by axis, ε is 8.2 + 4.4i along a, 4.2 + 10i along b and −1.4 + 12i along c. Depending on the polarisation, it reflects 27% along a, 37% along b and 48% along c, a contrast of 21 points.", "Between 0.5 and 5 eV, a small sphere of it in water absorbs with its most prominent peak at 0.92 eV, where its cross-section for each volume is 9.3 μm² per μm³ and ε is −0.47 + 5.5i for the polarisation that absorbs most. By 5 eV that cross-section has risen further, to 53. The sphere's plasmon needs ε₁ near −3.5 and a small ε₂.", "From 5.14 eV to 7.49 eV, ε₁ is negative for one polarisation and positive for another, and that is the widest of several such stretches. But to count as hyperbolic it has to be larger in size than ε₂ in both, and no such range is 0.05 eV wide. Within that stretch it comes nearest at 5.99 eV, where ε is 0.82 + 6.3i along a, −0.08 + 5.2i along b and −0.72 + 5.5i along c.", "The remaining notes are on the crystal's structure and ground state.", "The crystal lies 17 meV per atom above another structure of this formula, one from Alexandria in space group C2/m."]}, "run_times": {"this_property": ["r²SCAN+rVV10 single point with independent-particle optics (11 atoms, 196 k-points, 98-point k-mesh for the optics, 199 bands, k·p interpolation between the k-points): 4.3 min on 4 vCPUs (Intel Xeon)."]}}